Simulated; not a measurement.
{"subject": "Segregation of Ge in place of Al to the Σ5 (310)[001] symmetric tilt boundary of CuAl2 (θ phase)", "series": ["Guests in place of Al at the Σ5 (310)[001] symmetric tilt boundary of CuAl2 (θ phase), in which the guest changes", "Ge in place of Al at the grain boundaries of CuAl2 (θ phase), in which the boundary changes"], "method": "Plane-wave PAW r²SCAN, at a cutoff of 450 eV, with no spin–orbit coupling, zero-point energy or entropy. The periodic cell has 168 sites and one guest for every 0.91 nm² of the boundary, 9.6 Å from its images. Its size is fixed, and its second boundary, whose atoms are held, is 13.4 Å away. The learned potential PET-MAD proposed forms at the boundary from 66 starts. r²SCAN relaxed 7 of those forms, mostly the likeliest to be lowest. The perfect crystal, in a cell of 96 sites, was searched likewise. Throughout, the perfect crystal included, the guest replaces one Al atom. It may prefer another sort of site, which isn't compared here. A guest beside a vacancy wasn't tried, and a large one may lie lower there. Relaxations ran to 0.015 eV/Å, looser than the program's default, on 4 k-points with a Gaussian smearing of 0.25 eV. Each energy is a single point on 23 k-points, at a smearing of 0.15 eV, with a search for lower electronic states, extrapolated to no smearing. In those the program solves a few k-points and interpolates to the rest, which isn't its default, and the search's trials take a coarser mesh. The other cells' meshes are about as dense. The other methods are such single points on r²SCAN's lowest structures, scaled to their own volume of CuAl2: PBEsol (360 eV, lengths × 1.0011) and RPBE (360 eV, lengths × 1.0199). Neighbours are an element's atoms up to 1.25 times as far as its nearest. A segregation energy is a form's energy less that of the guest's lowest form in the perfect crystal, so a negative one means that the boundary binds it. Whether the guest would dissolve or precipitate isn't tested.", "known_errors": "In our tests on 6 cases in conducting compounds, twice the area moved the lowest segregation energy by 0.03 eV on average (3% of the mean size, and at most 0.05 eV), and the change in the work of separation by 0.02 eV on average (2% of the mean size, and at most 0.03 eV). Harder searches on other potentials found a form over 0.05 eV lower, in the bulk or at the boundary, in 1 of 20 random cases, and on the faces in 1 of 20. The wider cells were of NiAl, RuAl and TiN, the searches were in those, ZrN and TaN, and neither had a silicide or an antisite.", "lab_check": "Too few measurements could be compared to pass or fail our segregation energies in conducting compounds. Against the only one, a loosely measured free energy in NiAl, r²SCAN bound the guest too strongly, by 438% of the measured size.", "clean_boundary": {"method": "r²SCAN", "crystal": "θ phase", "sigma": 5, "disorientation_deg": 36.87, "energy_J_m2": 0.273, "excess_volume_A": 0.07, "work_of_separation_J_m2": 2.49, "roomiest_hole_radius_A": 1.96, "roomiest_hole_radius_in_the_bulk_A": 1.85, "repeat_in_coincidence_cells": 1, "found_by": "A search of 829 trials on interatomic potentials, ranked by the learned PET-MAD, varied the grains' slide, the boundary's number of atoms and its repeat, at the crystal's composition. r²SCAN relaxed the lowest candidates, and this is the lowest of those that ended soundly, or the simplest that ties with it."}, "in_the_perfect_crystal": [{"form": "in place of Al", "r²SCAN": {"site_without_the_guest": {"neighbours": "4 Cu at a mean 2.56 Å and 11 Al at a mean 3.04 Å", "Voronoi_volume_A3": 15.6}, "guest_to_neighbours_A": {"Cu": [2.57, 2.57, 2.57, 2.57], "Al": [2.6, 2.88, 2.88, 3.08, 3.08, 3.08, 3.09, 3.21, 3.22]}, "guest_Voronoi_volume_A3": 15.7, "largest_move_of_the_host_A": 0.05, "guest_Bader_charge_e": -0.66}}], "at_the_boundary": [{"form": "in place of Al, on the plane", "such_places_per_nm2": 2.2, "r²SCAN": {"site_without_the_guest": {"neighbours": "2 Cu at a mean 2.54 Å and 11 Al at a mean 2.90 Å", "Voronoi_volume_A3": 15.5}, "guest_to_neighbours_A": {"Cu": [2.55, 2.55], "Al": [2.58, 2.58, 2.88, 2.88, 2.9, 2.9, 3.02, 3.02, 3.06, 3.09]}, "guest_Voronoi_volume_A3": 15.6, "largest_move_of_the_host_A": 0.29, "guest_Bader_charge_e": -1.23, "segregation_energy_eV": -0.17}}, {"form": "in place of Al, on the plane (the roomiest site)", "such_places_per_nm2": 2.2, "r²SCAN": {"site_without_the_guest": {"neighbours": "7 Al at a mean 2.88 Å and 4 Cu at a mean 2.83 Å", "Voronoi_volume_A3": 17.2}, "guest_to_neighbours_A": {"Al": [2.6, 2.6, 2.79, 2.81, 3.04, 3.06, 3.12], "Cu": [2.92, 2.92, 2.96, 2.96]}, "guest_Voronoi_volume_A3": 17.4, "largest_move_of_the_host_A": 0.15, "guest_Bader_charge_e": -0.91, "segregation_energy_eV": -0.05}}, {"form": "in place of Al, 3.5 Å from the plane", "such_places_per_nm2": 4.39, "r²SCAN": {"site_without_the_guest": {"neighbours": "4 Cu at a mean 2.53 Å and 10 Al at a mean 3.03 Å", "Voronoi_volume_A3": 15.6}, "guest_to_neighbours_A": {"Cu": [2.53, 2.53, 2.55, 2.55], "Al": [2.59, 2.88, 2.89, 3.07, 3.08, 3.12, 3.14, 3.21]}, "guest_Voronoi_volume_A3": 15.7, "largest_move_of_the_host_A": 0.1, "guest_Bader_charge_e": -0.64, "segregation_energy_eV": -0.02}}, {"form": "in place of Al, 2.2 Å from the plane", "such_places_per_nm2": 4.39, "r²SCAN": {"site_without_the_guest": {"neighbours": "4 Cu at a mean 2.56 Å and 10 Al at a mean 3.02 Å", "Voronoi_volume_A3": 15.7}, "guest_to_neighbours_A": {"Cu": [2.57, 2.57, 2.59, 2.59], "Al": [2.59, 2.93, 2.94, 3.06, 3.08, 3.08, 3.09, 3.09]}, "guest_Voronoi_volume_A3": 15.9, "largest_move_of_the_host_A": 0.09, "guest_Bader_charge_e": -0.62, "segregation_energy_eV": 0.04}}, {"form": "in place of Al, 1.6 Å from the plane", "such_places_per_nm2": 4.39, "r²SCAN": {"site_without_the_guest": {"neighbours": "4 Cu at a mean 2.53 Å and 11 Al at a mean 3.10 Å", "Voronoi_volume_A3": 16.0}, "guest_to_neighbours_A": {"Cu": [2.53, 2.54, 2.54, 2.54], "Al": [2.62, 3.07, 3.08, 3.08, 3.09, 3.1, 3.1, 3.23]}, "guest_Voronoi_volume_A3": 16.2, "largest_move_of_the_host_A": 0.2, "guest_Bader_charge_e": -0.53, "segregation_energy_eV": 0.07}}, {"form": "in place of Al, 2.3 Å from the plane", "such_places_per_nm2": 4.39, "r²SCAN": {"site_without_the_guest": {"neighbours": "4 Cu at a mean 2.53 Å and 9 Al at a mean 2.99 Å", "Voronoi_volume_A3": 15.4}, "guest_to_neighbours_A": {"Cu": [2.54, 2.55, 2.55, 2.55], "Al": [2.55, 2.85, 2.86, 2.93, 3.14, 3.14]}, "guest_Voronoi_volume_A3": 15.7, "largest_move_of_the_host_A": 0.14, "guest_Bader_charge_e": -0.73, "segregation_energy_eV": 0.07}}, {"form": "in place of Al, on the plane (the tightest site)", "such_places_per_nm2": 2.2, "r²SCAN": {"site_without_the_guest": {"neighbours": "4 Cu at a mean 2.38 Å and 9 Al at a mean 2.93 Å", "Voronoi_volume_A3": 13.7}, "guest_off_that_site_A": 0.44, "guest_to_neighbours_A": {"Cu": [2.46, 2.46, 2.46, 2.46], "Al": [2.63, 2.64, 2.65, 2.7, 2.7]}, "guest_Voronoi_volume_A3": 14.0, "largest_move_of_the_host_A": 0.25, "guest_Bader_charge_e": -1.18, "segregation_energy_eV": 0.18}}], "lowest_form": {"segregation_energy_eV": {"r²SCAN": -0.17, "PBEsol": -0.17, "RPBE": -0.13}, "agreement": "The methods agree on the sign. In r²SCAN, PBEsol and RPBE the boundary binds the guest. They span 0.04 eV, or 24% of the largest."}, "cohesion": {"method": "The cell is parted at a cut whose work is within 3% of the least that was found for the clean boundary, by 13 Å of vacuum, with a dipole correction, and relaxed. The change in the work of separation is the guest's energy on the faces less that in its lowest form at the boundary (Rice and Wang's measure), so a positive one strengthens it and a negative one embrittles it. This is ideal brittle parting, with no plasticity, and it matters only as far as the guest gathers there. r²SCAN relaxed 4 of the potential's forms on the faces.", "lab_check": "Too few measurements could be compared to pass or fail our changes to cohesion in conducting compounds. r²SCAN had the right sign for 0 of 2 guests that mechanical tests find to strengthen NiAl's boundaries, or for 2 of 2 with the guest left where the cut finds it. No other compound was checked.", "with_the_guest_in_its_lowest_form_on_or_just_under_either_face": {"form": "in place of Al, in the outermost plane of a face that ends in Al and Cu", "r²SCAN": {"site_without_the_guest": {"neighbours": "2 Cu at a mean 2.58 Å and 4 Al at a mean 2.70 Å"}, "guest_to_neighbours_A": {"Al": [2.57, 2.6, 2.61, 2.76], "Cu": [2.65, 2.66]}, "largest_move_of_the_host_A": 0.13, "guest_Bader_charge_e": -1.3, "change_in_work_function_eV": 0.0, "segregation_energy_eV": -0.76}, "change_in_work_of_separation_eV_per_guest": {"r²SCAN": -0.59, "PBEsol": -0.39, "RPBE": -0.53}, "at_this_coverage": {"r²SCAN": {"J_m2": -0.1, "percent_of_the_clean_work": -4.2}}, "agreement": "The methods agree on the sign. In r²SCAN, PBEsol and RPBE it lowers the work of separation of the boundary. They span 0.20 eV, or 34% of the largest."}, "with_the_guest_left_where_that_cut_finds_it": {"form": "in place of Al, in the outermost plane of a face that ends in Al and Cu", "r²SCAN": {"site_without_the_guest": {"neighbours": "2 Cu at a mean 2.49 Å and 7 Al at a mean 2.95 Å"}, "guest_off_that_site_A": 0.41, "guest_to_neighbours_A": {"Cu": [2.4, 2.63], "Al": [2.64, 2.68, 2.77, 2.81, 3.14]}, "largest_move_of_the_host_A": 0.15, "guest_Bader_charge_e": -0.85, "change_in_work_function_eV": -0.03, "segregation_energy_eV": -0.49}, "change_in_work_of_separation_eV_per_guest": {"r²SCAN": -0.32, "PBEsol": -0.19, "RPBE": -0.28}, "at_this_coverage": {"r²SCAN": {"J_m2": -0.06, "percent_of_the_clean_work": -2.3}}, "agreement": "The methods agree on the sign. In r²SCAN, PBEsol and RPBE it lowers the work of this parting, which isn't the easiest. They span 0.13 eV, or 41% of the largest."}}, "structure": {"about": "The lowest form at the boundary, relaxed in r²SCAN, in Å, from the guest outwards. The boundary is normal to z.", "cell": [[9.599, 0.0, 0.0], [-2.4, 9.489, 0.0], [0.0, 0.0, 26.702]], "atoms": "Ge 0.00 0.00 0.00; Cu -1.18 -2.26 0.00; Cu 1.21 -2.25 0.00; Al 0.02 1.31 2.22; Al 0.02 1.31 -2.22; Al -2.39 -0.52 -1.52; Al -2.39 -0.52 1.52; Al 2.42 -0.50 1.51; Al 2.42 -0.50 -1.51; Al 0.01 -1.99 2.28; Al 0.02 -1.99 -2.28; Al -2.35 1.96 0.00; Al 2.38 1.98 0.00; Al 0.01 3.32 0.00; Cu -1.18 -0.29 3.77; Cu -1.18 -0.29 -3.77; Cu 1.22 -0.29 3.76; Cu 1.22 -0.30 -3.77; Cu -1.21 3.52 -2.01; Cu -1.22 3.52 2.00; Cu -3.59 -2.25 0.00; Cu 1.24 3.52 -2.01; Cu 1.24 3.52 2.00; Cu 3.61 -2.24 0.00; Al -0.01 -4.57 0.00; Al -2.39 -3.75 -1.65; Al -2.39 -3.75 1.65; Al 2.41 -3.74 1.65; Al 2.41 -3.74 -1.65; Al -2.38 1.97 -3.62; Al -2.38 1.97 3.61; Al 2.41 1.96 3.61; Al 2.42 1.96 -3.61; Al -4.78 0.00 0.00; Cu -3.58 -0.29 3.79; Cu -3.58 -0.29 -3.80; Cu 3.61 -0.29 3.79; Cu 3.62 -0.29 -3.79; Al -2.38 -2.52 4.09; Al -2.38 -2.53 -4.09; Al 2.42 -2.52 4.10; Al 2.42 -2.53 -4.10; Cu -3.56 3.54 -1.98; Cu -3.56 3.55 1.98; Cu 3.59 3.54 1.98; Cu 3.59 3.54 -1.98; Al -4.78 1.33 -2.29; Al -4.78 1.34 2.29; Al 0.03 1.33 5.37; Al 0.03 1.33 -5.38; Al 0.02 -4.36 3.54; Al 0.02 -4.36 -3.55; Al 4.81 -1.94 2.24; Al -4.78 3.01 0.00; Al 4.81 -1.94 -2.25; Al 0.02 3.77 -4.23; Al 0.02 3.77 4.23; Al 0.02 -1.82 5.46; Al 0.02 -1.82 -5.46; Al -2.37 -0.02 6.04; Al -2.36 -0.02 -6.05; Al 2.42 -0.02 6.04; Al 2.43 -0.02 -6.05; Al 4.83 -4.56 0.00; Cu -1.18 -4.06 5.74; Cu -1.18 -4.06 -5.75; Cu 1.22 -4.05 5.75; Cu 1.23 -4.05 -5.75; Al -2.37 3.19 6.00; Al -2.37 3.19 -6.01; Al 2.43 3.19 6.00; Al 2.43 3.19 -6.00; Al -4.77 1.34 5.38; Al -4.77 1.34 -5.38; Al 4.82 -4.33 3.53; Al 4.82 -4.33 -3.53; Al -4.78 3.77 -4.22; Al -4.79 3.77 4.22; Al 4.82 -1.82 5.47; Al 4.82 -1.82 -5.47; Cu -1.16 1.61 7.61; Cu -1.16 1.61 -7.62; Cu 1.24 1.61 7.61; Cu -3.57 -4.05 5.74; Cu 1.24 1.61 -7.62; Cu -3.57 -4.05 -5.74; Al 0.04 -0.63 7.88; Cu 3.62 -4.05 5.74; Al 0.04 -0.63 -7.88; Cu 3.62 -4.06 -5.74; Al -2.37 -2.42 7.30; Al -2.37 -2.42 -7.30; Al 2.43 -2.42 7.30; Al 2.43 -2.42 -7.30; Al 0.03 3.85 7.35; Al 0.03 3.85 -7.36; Cu -3.56 1.61 7.61; Cu -3.56 1.61 -7.62; Cu 3.64 1.61 7.61; Cu 3.64 1.61 -7.62; Al 0.03 -3.78 7.98; Al 0.03 -3.78 -7.98; Al 4.84 -0.62 7.89; Al 4.84 -0.63 -7.89; Al -2.36 0.09 9.27; Al -2.35 0.09 -9.28; Al -4.77 3.85 7.35; Al -4.77 3.85 -7.36; Al 2.44 0.09 9.27; Al 2.44 0.09 -9.27; Cu -1.16 -2.14 9.56; Cu -1.16 -2.15 -9.56; Cu 1.25 -2.15 9.56; Cu 1.25 -2.15 -9.56; Al -2.35 3.27 9.13; Al -2.35 3.27 -9.14; Al 2.44 3.28 9.13; Al 0.04 1.90 9.83; Al 2.45 3.28 -9.14; Al 0.04 1.89 -9.83; Al 4.83 -3.77 7.97; Al 4.83 -3.77 -7.98; Cu -3.55 -2.15 9.56; Cu -3.55 -2.15 -9.57; Cu 3.64 -2.14 9.56; Cu 3.64 -2.15 -9.56; Al -2.35 -4.41 9.73; Al -2.36 -4.41 -9.74; Al 2.45 -4.41 9.73; Al 2.44 -4.41 -9.74; Al -4.76 1.90 9.83; Al -4.76 1.89 -9.83; Al 0.05 -0.49 11.10; Al 0.05 -0.49 -11.11; Al 0.05 -3.76 11.07; Al 0.05 -3.76 -11.08; Cu -1.13 3.52 11.36; Cu -1.13 3.52 -11.37; Cu 1.22 3.52 11.36; Cu 1.22 3.52 -11.37; Al -2.35 1.33 11.71; Al -2.35 1.33 -11.71; Al 2.45 1.33 11.71; Al 2.45 1.33 -11.71; Al 4.85 -0.49 11.10; Al 4.85 -0.49 -11.11; Al -2.35 -1.91 11.83; Al -2.35 -1.91 -11.84; Al 2.45 -1.91 11.83; Al 2.45 -1.91 -11.84; Cu -3.58 3.52 11.36; Cu -3.58 3.52 -11.37; Cu 3.67 3.52 11.36; Cu 3.67 3.52 -11.37; Al 4.84 -3.76 11.07; Al 4.85 -3.76 -11.08; Cu -1.15 -0.16 13.35; Cu 1.24 -0.16 13.35; Al 0.05 2.17 13.35; Al 0.05 -2.41 13.35; Cu -3.56 -0.16 13.35; Cu 3.65 -0.16 13.35; Al -2.35 4.01 13.35; Al 2.45 4.01 13.35; Al -2.35 -4.33 13.35; Al 2.45 -4.33 13.35; Al -4.75 2.17 13.35; Al 4.85 -2.41 13.35"}, "run_times": ["relaxations with the learned potential PET-MAD, which propose the guest's sites, 3 runs (96 to 168 atoms): 61 to 361 s each on 16 vCPUs (AMD EPYC, Intel Xeon).", "r²SCAN relaxation, 17 runs (96 to 168 atoms): 84 to 784 s each on 8 vCPUs (AMD EPYC, AMD EPYC 9755, Intel Xeon).", "r²SCAN single point, with a search for lower electronic states, in the DFT code, 2 runs (96 atoms): 375 to 386 s each on 8 vCPUs (AMD EPYC).", "PBEsol stresses of the perfect crystal, for its lattice, in the DFT code (6 atoms): 51 s on 16 vCPUs (AMD EPYC).", "PBEsol single point, with a search for lower electronic states, in the DFT code, 2 runs (96 atoms): 106 to 158 s each on 8 vCPUs (AMD EPYC).", "RPBE stresses of the perfect crystal, for its lattice, in the DFT code (6 atoms): 49 s on 16 vCPUs (AMD EPYC).", "RPBE single point, with a search for lower electronic states, in the DFT code, 2 runs (96 atoms): 114 to 138 s each on 8 vCPUs (AMD EPYC).", "r²SCAN single point, with a search for lower electronic states, in the DFT code, 11 runs (168 atoms): 480 to 1,578 s each on 16 vCPUs (AMD EPYC, AMD EPYC 9755, Intel Xeon).", "PBEsol single point, with a search for lower electronic states, in the DFT code, 5 runs (168 atoms): 178 to 808 s each on 16 vCPUs (AMD EPYC, AMD EPYC 9755, AMD EPYC 9R45, Intel Xeon).", "RPBE single point, with a search for lower electronic states, in the DFT code, 5 runs (168 atoms): 289 to 554 s each on 16 vCPUs (AMD EPYC, Intel Xeon, Intel Xeon 6975P-C)."]}